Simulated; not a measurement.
{"formula": "BaAu2SiSe4", "space_group": "I222", "property": "surface energy and band edges", "of": {"face": "(0 1 0)", "termination": "2 Se, with BaAu2Si at 1.38 Å beneath it as cut"}, "method": {"name": "r²SCAN+rVV10 on a slab, with HSE06 for the band edges that are marked so", "program": "dft", "known_error": "In our tests on ten faces, ionisation energies were on average 0.4 eV off in HSE06 and 0.8 in r²SCAN, and up to 1.1 and 1.7 too low (MgO), and seven faces' affinities 0.3 and 0.4 eV off on average, and up to 0.9 and 1.2; the surface energy is untested."}, "notes": ["The cut breaks 7.3 Ba–Se (3.54 Å) bonds per nm², besides 7.3 Au–Se (3.18 Å) contacts, for the two new faces together.", "The slab is bare and stoichiometric. A learned potential (PET-OMat) chose its cut and starting positions, from which r²SCAN+rVV10 relaxed it, with its middle held. A reconstruction may have been missed.", "The values leave out spin–orbit coupling."], "caution": "The crystal's structure or ground state is in some doubt; see the notes after the results.", "values": {"surface_energy_J_per_m2": 0.3, "ionisation_energy_eV": 5.12, "electron_affinity_eV": 4.23, "ionisation_energy_hse06_eV": 5.31, "electron_affinity_hse06_eV": 3.95, "gap_at_face_eV": 0.9, "tensile_surface_stress_averaged_over_directions_N_per_m": 0.7, "outer_atoms_move_out_from_slab_middle_A": {"Se": 0.08}}, "structure": {"cell": {"a": 6.599, "b": 7.921, "c": 8.252}, "sites": [["Ba", "2a", 0, 0, 0], ["Au", "4j", 0, 0.5, 0.1762], ["Si", "2c", 0, 0, 0.5], ["Se", "8k", 0.1929, 0.1739, 0.6605]], "relaxed_in": "r²SCAN+rVV10", "starting_structure": "a calculated one, made by putting other elements into a structure from the Materials Project or the Crystallography Open Database and relaxing it with the learned potential PET-OMat", "slab": {"atoms": 40, "thickness_A": 19.8, "surface_cell": {"a": 6.6, "b": 8.25, "gamma": 90.0}}}, "ground_state": {"method": "r²SCAN+rVV10", "program": "dft", "energy_above_hull_meV_per_atom": 26, "magnetic_order": "none"}, "notes_on_the_results": {"notes": ["The remaining notes are on the crystal's structure and ground state.", "At its size, the gap in r²SCAN+rVV10 is typically 20 to 40% too narrow, by our tests, and can be under half the real one."]}, "run_times": {"this_property": ["The learned potential PET-OMat, first guess at the structure, which DFT may not use (8 atoms): 9 s on 4 vCPUs (AMD EPYC).", "The learned potential PET-OMat, screening and relaxations of candidate slabs, 3 runs (at most 128 atoms): from 40 s (1 face) to 4.1 min (12 faces) on 16 vCPUs (AMD EPYC), summing to 6.9 min.", "r²SCAN+rVV10 relaxation in a fixed cell (24 atoms, 12 k-points, cell with vacuum, 4 steps): 47 s on 16 vCPUs (Intel Xeon).", "r²SCAN+rVV10 single point (24 atoms, 20 k-points, cell with vacuum): 26 s on 16 vCPUs (AMD EPYC).", "r²SCAN+rVV10 single point (8 atoms, 180 k-points): 32 s on 4 vCPUs (Intel Xeon 6975P-C).", "r²SCAN+rVV10 relaxation in a fixed cell, 3 runs (12 k-points, cell with vacuum): from 25 s (24 atoms, 4 steps) to 42 s (40 atoms, 5 steps) on 16 vCPUs (AMD EPYC), summing to 1.7 min.", "r²SCAN+rVV10 single point, 6 runs: from 36 s (8 atoms, 1,170 k-points) to 3.4 min (56 atoms, 45 k-points, cell with vacuum) on 16 vCPUs, summing to 7.8 min.", "r²SCAN+rVV10 single point, 4 runs: from 19 s (24 atoms, 6 k-points, cell with vacuum) to 61 s (24 atoms, 9 k-points, cell with vacuum) on 4 vCPUs, summing to 2.6 min.", "r²SCAN+rVV10 single point with band energies, 2 runs (40 atoms, 20 k-points, bands at 16 k-points, cell with vacuum): 59 to 70 s each on 16 vCPUs (AMD EPYC).", "r²SCAN+rVV10 single point with band energies, 2 runs (8 atoms, bands at 1 k-point): 7 s (4×4×4 k-mesh) and 11 s (5×5×5 k-mesh) on 4 vCPUs (AMD EPYC).", "HSE06 single point (8 atoms, 4×4×4 k-mesh): 13 s on 16 vCPUs (AMD EPYC).", "HSE06 single point, 2 runs (24 atoms, cell with vacuum): 85 s (9 k-points) and 99 s (6 k-points) on 16 vCPUs.", "Together these used 6.4 vCPU-hours.", "These runs were for 3 cuts of its faces together."]}}